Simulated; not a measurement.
{"series": "A radical breaks one of a surface atom's bonds (the surface: Si(100)-(2×1), with one Br on each dimer atom; the site: 1; the bond: to *Si (a back bond); the atom's end groups: Br; the atom's bonds to the solid: 3; the atom that the radical attacks: the reacting one)", "what_changes": "the etchant", "about": "These values are gathered from the members' own records, and the series may have further members that aren't given here. A pair of members is compared in the methods that have both. The methods disagree on it if two put it in opposite orders, each by more than any stated margin, and it's otherwise too close to tell if one is within that margin. Signs are counted likewise. A percentage is null where the mean size is within the margin. Agreement between methods doesn't show that they're right.", "quantities": [{"quantity": "the adsorption energy, in eV", "methods_and_checks": ["Plane-wave PAW DFT on slabs in the DFT code, with no zero-point terms. A learned potential proposed the structures, r²SCAN+rVV10 converged them, and any other method is a single point on those. For five abstractions of H from silanes and germane by H or Br atoms in the gas, whose measured activation energies are 0.03 to 0.22 eV, r²SCAN+rVV10 and HSE06-D3(BJ) gave no barrier, and CCSD(T) on r²SCAN+rVV10's paths was 67% too low, so all missed our mark. The highest step of one atom's removal didn't predict the measured activation energies of eight whole etches of Si and SiO₂, and missed our mark. Three of those, all by halogens or their atoms, had a stage for which no path to a stable product was found, and the other five were off by 0.8 eV on average (about 80%). RPBE has no dispersion term, so can put a state that dispersion binds, as it does a large adsorbed molecule, far too high. The methods' agreement is therefore also counted without it. A value “on a cluster” is a hybrid's on the slab, corrected to the named method on a cluster that is cut from it, and so isn't independent of that hybrid's."], "members": [{"member": "Br", "note": "Its own record lists a doubt.", "r²SCAN+rVV10": -0.37, "HSE06-D3(BJ)": -0.3, "rev-vdW-DF2": -0.46, "RPBE": -0.12, "ωB97M-V on a cluster": -0.25}, {"member": "H", "note": "Its own record lists a doubt.", "r²SCAN+rVV10": -0.09, "CCSD(T) on a cluster": -0.03, "HSE06-D3(BJ)": -0.03, "rev-vdW-DF2": -0.08, "RPBE": 0.09, "ωB97M-V on a cluster": 0.0}], "agreement": {"margin": 0.03, "all methods but RPBE and ωB97M-V on a cluster and CCSD(T) on a cluster": {"on_each_member's_sign": {"agree": 1, "disagree": 0, "too_close_to_tell": 1}, "on_each_pair's_order": {"agree": 1, "disagree": 0}}, "all methods": {"on_each_member's_sign": {"agree": 1, "disagree": 1}, "on_each_pair's_order": {"agree": 1, "disagree": 0}}, "HSE06-D3(BJ) against r²SCAN+rVV10": {"on_each_member's_sign": {"agree": 1, "disagree": 0, "too_close_to_tell": 1}, "on_each_pair's_order": {"agree": 1, "disagree": 0}, "mean_difference": 0.065, "mean_absolute_difference_as_percent_of_the_mean_size": 28.3, "mean_absolute_difference_in_changes_between_members_as_percent_of_their_mean_size": 3.6}, "rev-vdW-DF2 against r²SCAN+rVV10": {"on_each_member's_sign": {"agree": 2, "disagree": 0}, "on_each_pair's_order": {"agree": 1, "disagree": 0}, "mean_difference": -0.04, "mean_absolute_difference_as_percent_of_the_mean_size": 21.7, "mean_absolute_difference_in_changes_between_members_as_percent_of_their_mean_size": 35.7}, "RPBE against r²SCAN+rVV10": {"on_each_member's_sign": {"agree": 1, "disagree": 1}, "on_each_pair's_order": {"agree": 1, "disagree": 0}, "mean_difference": 0.215, "mean_absolute_difference_as_percent_of_the_mean_size": 93.5, "mean_absolute_difference_in_changes_between_members_as_percent_of_their_mean_size": 25.0}, "ωB97M-V on a cluster against r²SCAN+rVV10": {"on_each_member's_sign": {"agree": 1, "disagree": 0, "too_close_to_tell": 1}, "on_each_pair's_order": {"agree": 1, "disagree": 0}, "mean_difference": 0.105, "mean_absolute_difference_as_percent_of_the_mean_size": 45.7, "mean_absolute_difference_in_changes_between_members_as_percent_of_their_mean_size": 10.7}}}]}